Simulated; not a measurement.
{"formula": "BaPr2PdO5", "space_group": "P4/mbm", "property": "lattice thermal conductivity", "of": {"temperature_K": 300}, "method": {"name": "the phonons' Boltzmann equation with three-phonon, four-phonon and isotope scattering, and wave-like tunnelling between branches, on forces from r²SCAN", "program": "Our DFT code, phono3py 4.13 and FourPhonon 1.3, with our own scripts for the force constants", "known_error": "In our test of r²SCAN near 300 K on 44 crystals that are bonded in three dimensions, it lay typically 13% above single crystals' measured values and 50% above polycrystals', and one in ten was off by a factor of 2."}, "notes": ["The conductivity is a mean over directions, for the perfect lattice as it is at 0 K, whether or not that survives to this temperature.", "The force constants were fitted to the forces in 66 randomly displaced supercells, with Born charges found by perturbation theory in our DFT code with r²SCAN.", "The strongest bonds set the cubic forces' share, which says little of a loosely held atom.", "The carriers' medians are weighted by the heat that each mode carries, and that of the free path needn't be the product of the other two. These medians follow whichever modes still carry the heat, so more scattering can raise them.", "Branches are counted from the lowest at each wavevector.", "The phonons' mesh has 441 wavevectors, and a listed mode's share of the heat is that of all its equivalent wavevectors together. The modes nearest Γ also stand for the longer waves that the mesh misses, so their shares, and those of the lowest frequencies, depend on the mesh.", "Tunnelling between branches is in the conductivity, and is left out of the shares of the heat and of the medians.", "The 4f levels of Pr, which scatter phonons and hold heat in a real crystal, are left out.", "Wavevectors q are in the reciprocal axes of the conventional cell.", "Our tests of these vibrations against measurement had no crystal with a partly filled 4f shell in the core.", "The remaining notes are on the crystal's structure and ground state.", "Pr is calculated as trivalent, with its 4f electrons held in the core, so their moment and levels are left out. Its PAW file is pslibrary's, regenerated with an added f projector that was set by agreement with VASP.", "Pr's filled 4f level can really lie above the anions' bands, and narrow the gap greatly.", "The gap in r²SCAN is usually too narrow, unless a real 4f level lies inside it."], "values": {"conductivity_W_per_m_K": 2.8, "conductivity_by_axis_W_per_m_K": {"a": 2.8, "b": 2.8, "c": 2.8}, "isotopically_pure_conductivity_W_per_m_K": 2.8, "conductivity_in_100_nm_grains_W_per_m_K": 2.3, "conductivity_by_axis_within_one_100_nm_grain_W_per_m_K": {"a": 2.3, "b": 2.3, "c": 2.3}, "frequency_below_which_heat_is_carried_in_100_nm_grains_cm-1": {"50%": 94, "90%": 318}, "percent_of_heat_by_the_lowest_three_branches_in_100_nm_grains": 43, "lattice_thermal_diffusivity_mm2_per_s": 1.2, "isochoric_heat_capacity_MJ_per_m3_K": 2.29, "heat_carriers": {"median_free_path_nm": 7.2, "median_speed_km_per_s": 2.4, "median_lifetime_ps": 4.1, "percent_of_heat_capacity_that_carries_half_the_heat": 1.7}, "frequency_below_which_heat_is_carried_cm-1": {"50%": 62, "90%": 275}, "percent_of_heat_by_frequency_cm-1": {"0 to 50": 42, "50 to 100": 19, "100 to 150": 13, "150 to 200": 8, "200 to 250": 6, "250 to 300": 3, "300 to 350": 2, "350 to 400": 2, "over 400": 5}, "percent_of_heat_by_branch": {"1": 14, "2": 21, "3": 17, "4": 1, "5": 1, "6": 1, "7 to 54": 44}, "modes_that_carry_the_most_heat": [{"branch": 3, "at": "q = (1/7, 0, 0)", "equivalent_wavevectors": 4, "frequency_cm-1": 36, "speed_km_per_s": 5.0, "lifetime_ps": 18, "percent_of_heat": 5.0}, {"branch": 2, "at": "q = (1/7, 0, 1/9)", "equivalent_wavevectors": 8, "frequency_cm-1": 28, "speed_km_per_s": 2.9, "lifetime_ps": 28, "percent_of_heat": 4.2}, {"branch": 3, "at": "q = (1/7, 0, 1/9)", "equivalent_wavevectors": 8, "frequency_cm-1": 47, "speed_km_per_s": 4.7, "lifetime_ps": 10, "percent_of_heat": 4.1}, {"branch": 2, "at": "q = (1/7, 0, 0)", "equivalent_wavevectors": 4, "frequency_cm-1": 22, "speed_km_per_s": 3.1, "lifetime_ps": 37, "percent_of_heat": 3.9}, {"branch": 3, "at": "q = (0, 0, 1/9)", "equivalent_wavevectors": 2, "frequency_cm-1": 35, "speed_km_per_s": 5.5, "lifetime_ps": 21, "percent_of_heat": 3.1}, {"branch": 1, "at": "q = (1/7, 0, 1/9)", "equivalent_wavevectors": 8, "frequency_cm-1": 26, "speed_km_per_s": 2.8, "lifetime_ps": 15, "percent_of_heat": 2.1}, {"branch": 2, "at": "q = (1/7, 1/7, 1/9)", "equivalent_wavevectors": 8, "frequency_cm-1": 35, "speed_km_per_s": 2.8, "lifetime_ps": 15, "percent_of_heat": 1.9}, {"branch": 1, "at": "q = (1/7, 0, 0)", "equivalent_wavevectors": 4, "frequency_cm-1": 18, "speed_km_per_s": 2.5, "lifetime_ps": 27, "percent_of_heat": 1.8}], "heat_capacity_weighted_anharmonic_linewidth_percent_of_frequency": 2.9, "cubic_forces_at_classical_thermal_displacements_percent_of_harmonic": 15, "four_phonon_percent_of_heat_carrying_phonons_scattering": 13, "tunnelling_percent_of_conductivity": 15}, "structure": {"cell": {"a": 6.822, "c": 5.936}, "sites": [["Ba", "2a", 0, 0, 0], ["Pr", "4h", 0.1724, 0.6724, 0.5], ["Pd", "2d", 0, 0.5, 0], ["O", "2b", 0, 0, 0.5], ["O", "8k", 0.3596, 0.8596, 0.2481]], "relaxed_in": "r²SCAN", "starting_structure": "a measured one from the Crystallography Open Database"}, "ground_state": {"method": "r²SCAN", "program": "our DFT code", "energy_above_hull_meV_per_atom": 0, "magnetic_order_without_4f_moments": "none"}, "notes_on_the_results": {"notes": ["The conductivity would be 14% higher without four-phonon scattering, and unchanged in the relaxation-time approximation.", "Our own correction for the longest sound waves, which phono3py's mesh samples poorly, gives 11% of the conductivity.", "The grains' walls are taken to scatter every phonon. The conductivity in grains includes 0.41 W/(m K) of tunnelling, which was calculated again with the walls' scattering added to the modes' widths. The values by axis within one grain include tunnelling.", "Tunnelling isn't calculated again for the mean values without four-phonon scattering and with one isotope of each element, but is held at 0.41 W/(m K).", "By the fitted force constants, the lowest optical mode at Γ is 78 cm⁻¹, moving the atoms mostly along c, with 98% of its kinetic energy on Ba; and the lowest mode of the waves that double the cell, at X, is 57 cm⁻¹, moving the atoms mostly along c, with 55% of its kinetic energy on Ba and 32% on Pr. A mode can be low because its atoms are heavy, so these shares needn't show which atom is held most loosely.", "A separate calculation of its harmonic spectrum, by frozen waves, found no imaginary mode at its own wavevectors."]}, "run_times": {"this_property": ["Drawing of randomly displaced supercells: 2 s on 4 vCPUs (AMD EPYC).", "Our DFT code, r²SCAN single point, 64 runs: from 9 s (72 atoms, 4 k-points) to 43 s (90 atoms, 4 k-points) on 16 vCPUs (AMD EPYC), summing to 18 min.", "Our DFT code, r²SCAN single point, 6 runs (54 atoms, 4 k-points): 19 to 24 s each on 4 vCPUs (AMD EPYC), summing to 2.1 min.", "Our DFT code, r²SCAN DFPT permittivity and Born charges with their ground state (18 atoms, 48 k-points, 96-point k-mesh for the field's response in a reduced basis): 2.1 min on 16 vCPUs (AMD EPYC).", "phono3py and FourPhonon, phonon Boltzmann transport with three-phonon scattering and randomly sampled four-phonon processes, after a fit of force constants to given forces (18 atoms, 441 three-phonon q-points): 3.2 min on 16 vCPUs (AMD EPYC).", "Together these used 6.4 vCPU-hours."]}}